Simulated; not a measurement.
{"formula": "Ti2AuZn2", "space_group": "P4/mbm", "property": "magnetic ground state among collinear orders", "method": {"name": "r²SCAN", "program": "dft", "known_error": "On metals with no moment on V to Ni or in an f shell in our tests, it told rightly whether a magnet has a net moment or is an antiferromagnet in 4 of 7, gave moments to 7 of 18 that have no magnetic order, and made weak magnets' moments several times too large. Its competing phases and elements may have used any of our builds. Put on one zero, their energies agreed within 0.13 meV per atom in nine of ten, but about one magnetic run in fifty ended in another state."}, "notes": ["The moments are spins alone, and a site's is that within a sphere whose radius is about 0.4 of its atom's shortest bond.", "The values with spin–orbit coupling rest on a further run, with no atom moved and the spins started along c. All the others leave it out."], "caution": "Some of these results are doubtful; see the notes after them.", "structure": {"cell": {"a": 6.62, "c": 3.596}, "sites": [["Ti", "4g", 0.1673, 0.6673, 0], ["Au", "2b", 0, 0, 0.5], ["Zn", "4h", 0.3695, 0.8695, 0.5]], "relaxed_in": "r²SCAN", "starting_structure": "a calculated one from the Alexandria database"}, "values": {"magnetic_order": "antiferromagnetic", "kind_of_order_is_decided_in_this_method": false, "net_moment_μB_per_formula_unit": 0.0, "site_moments_μB": {"Ti": [0.33, -0.33], "Au": [0.04, -0.04, 0.0]}, "with_spin_orbit": {"sizes_of_spin_moments_μB": {"Ti": 0.33}}, "without_it_on_the_same_k_points": {"sizes_of_spin_moments_μB": {"Ti": 0.34}}, "list_of_orders": [{"order": "the ground state's order (spins opposed in all of the Ti–Ti pairs at 3.11 Å, half at 3.48 Å and none at 4.92 Å)", "energy_meV_per_magnetic_atom": -1.4}, {"order": "spins opposed in all of the Ti–Ti pairs at 3.11 Å and all at 4.92 Å (0.3 μB on only half of the Ti)", "energy_meV_per_magnetic_atom": -0.3}, {"order": "no moments", "energy_meV_per_magnetic_atom": 0}]}, "ground_state": {"method": "r²SCAN", "program": "dft", "energy_above_hull_meV_per_atom": 103}, "notes_on_the_results": {"notes": ["By their coarse meshes of k-points, the list's energies can be several meV off.", "The magnetic order is undecided, since the lowest states are too close to rank with confidence. The values are for one of them. Spins are opposed in all of the Ti–Ti pairs at 3.13 Å and in half at 3.49 Å. Only some starts reach its moments, and DFT often gives such a metal moments that the real one lacks, so this one's may not be real.", "This is the lowest state found from 13 collinear starts. The list's distances and energies, per Ti, are from rougher runs with fewer k-points, on the structure relaxed from parallel spins. With the two compared states relaxed and with the full k-points, this state lies 1.7 meV per Ti below the state without moments."]}}